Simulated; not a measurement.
{"formula": "Ca2ScO3", "space_group": "Immm", "property": "Bader charges", "method": {"name": "r²SCAN, with Bader's analysis of the density", "program": "our DFT code", "known_error": "In our tests on over 100 crystals, our DFT code's and VASP's mean charges of an element differed by 0.01 e in the median, and by about 0.3 e at most, in perchlorates, where our DFT code's match a calculation with all the electrons."}, "notes": ["A Bader charge is not an oxidation state: in a salt it's usually smaller, and in an alloy it also counts how the atoms share the space.", "Our own script averages the atoms' charges, and gives any maximum of the density on a bond between two like atoms of a non-metal or metalloid to those atoms.", "Electrons between the atoms, as in an electride, count as an atom's unless the density has a maximum there."], "structure": {"cell": {"a": 3.271, "b": 4.665, "c": 9.931}, "sites": [["Ca", "4i", 0, 0, 0.3322], ["Sc", "2a", 0, 0, 0], ["O", "2d", 0.5, 0, 0.5], ["O", "4j", 0.5, 0, 0.1519]], "relaxed_in": "r²SCAN", "starting_structure": "a calculated one from the Alexandria database"}, "values": {"mean_charges_e": {"Ca": 1.42, "Sc": 1.79, "O": -1.54}, "mean_basin_volumes_Å3": {"Ca": 11.4, "Sc": 10.0, "O": 14.3}}, "ground_state": {"method": "r²SCAN", "program": "our DFT code", "energy_above_hull_meV_per_atom": 92, "magnetic_order": "none"}, "run_times": {"this_property": ["Our DFT code, r²SCAN single point with Bader charges (6 atoms, 1,125 k-points): 14 s on 4 vCPUs (AMD EPYC)."]}}